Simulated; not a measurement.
{"material": "amorphous Si₉₂Zr₈ oxynitride with 84% N", "family": "silicate glasses and oxynitrides", "design": {"base": "Si", "second": "Zr", "second_percent": 8, "third": null, "third_percent": 0, "fourth": null, "fourth_percent": 0, "nitrogen": 84}, "nominal_atomic_percent": {"N": 49.12, "O": 9.36, "Si": 38.2, "Zr": 3.32}, "method": "One cell of this glass, which learned potentials quenched from the melt and DFT then relaxed. One cell's values scatter about the glass's. Springs kept the hot anions from pairing. So fast a quench leaves more disorder than a real glass has, and the composition may really crystallise or unmix. VASP then calculated the cells in r²SCAN+rVV10 at one k-point, without spin. A cell counts as relaxed if no force is over 0.15 eV/Å. A learned potential proposes how the ions follow a strain or a field, and directions in which it slides are pinned. That can leave one cell's modulus a fifth too high. The moduli are Voigt's averages, an upper bound. Neighbours are counted within 1.32 times the cation's usual distance to its three nearest anions, and their means are over the cations. The mean bond length averages each kind of bond's median. The formation energy is from the elements' crystals and molecules, whose runs had their own cutoff and k-meshes, with no correction. The electrons' responses are plain r²SCAN's. The spectrum is of independent electrons on a finer mesh, with the empty bands raised by HSE06's shift. Tauc's line is fitted where α is 30,000 to 200,000 per cm, and no gap is given where it ends well below the cells' lowest transitions. The index is at 633 nm, from ε∞ in a finite field, with that spectrum's dispersion.", "check_against_measurements": {"summary": "Against measurements on dense films and bulk glasses of oxides and oxynitrides, this method's mean error, and its root-mean-square error in a change, were: density 1% low and 5% (45 cases); Young's modulus 18% low and 21% (29 cases); index 1% high and 3% (34 cases); dielectric constant κ 3% low and 37% (76 cases); Tauc gap 13% low and 23% (31 cases, and 1 with no value). Over amorphous materials of all sorts, they were 1% high and 2% for 50 bond lengths, and 1% high and 13% for 53 coordination numbers. No formation energy or thermal conductivity was compared.", "properties": {"density": {"bar": "met", "least_change_taken_as_resolved": "12%"}, "Young's modulus": {"bar": "missed, with an error in a change of 21% (23% among films), against a bar of 11% and 64% for predicting no change", "least_change_taken_as_resolved": "26%"}, "refractive index": {"bar": "missed, with an error in a change of 4.1% among films, against a bar of 3.5% and 19% for predicting no change", "least_change_taken_as_resolved": "7%"}, "dielectric constant κ": {"bar": "missed, with an error in a change of 37% (45% among films), against a bar of 15% and 90% for predicting no change", "least_change_taken_as_resolved": "45%"}, "Tauc gap": {"bar": "missed, with an error in a change of 23%, against a bar of 9% and 39% for predicting no change", "least_change_taken_as_resolved": "26%"}, "mean bond length": {"bar": "missed, with an error in a change of 2.7% among films, against a bar of 2% and 22% for predicting no change", "least_change_taken_as_resolved": "4%"}, "mean coordination number": {"bar": "missed, with an error in a change of 13% (15% among films), against a bar of 10% and 69% for predicting no change", "least_change_taken_as_resolved": "17%"}}}, "atoms_in_the_cell": {"N": 50, "O": 9, "Si": 38, "Zr": 4}, "density_g_per_cm3": 3.307, "youngs_modulus_gpa": 228.217, "mean_coordination": 4.214, "mean_bond_length_angstrom": 1.801, "formation_energy_ev_per_atom": -1.403, "bulk_modulus_gpa": 149.061, "shear_modulus_gpa": 91.666, "failures": [], "structure_from_the_learned_potential": {"cubic_cell_side_angstrom": 10.468, "positions_angstrom": {"N": [[7.762, 9.493, 9.656], [9.983, 10.119, 4.591], [3.382, 2.163, 2.355], [3.109, 10.343, 0.911], [0.332, 5.718, 8.076], [2.226, 7.587, 9.981], [0.298, 9.728, 10.387], [7.906, 4.494, 7.238], [8.978, 7.355, 4.28], [0.813, 1.074, 1.815], [6.23, 9.426, 7.623], [4.357, 5.845, 10.343], [6.617, 6.095, 3.618], [1.863, 9.216, 3.131], [9.742, 2.851, 0.273], [5.331, 4.237, 2.601], [6.891, 6.641, 0.918], [0.635, 8.362, 7.978], [9.17, 2.181, 5.743], [0.585, 0.469, 7.068], [1.928, 1.456, 9.514], [4.321, 2.966, 4.855], [8.638, 7.503, 7.321], [5.805, 0.467, 5.215], [4.972, 8.444, 9.889], [0.077, 3.086, 7.852], [3.373, 7.4, 2.099], [3.779, 7.156, 7.633], [1.927, 9.008, 5.615], [4.644, 9.942, 2.826], [8.335, 10.382, 6.881], [6.354, 2.116, 6.904], [6.914, 6.558, 8.973], [3.829, 6.098, 5.321], [7.075, 2.906, 9.548], [7.132, 8.935, 4.209], [0.819, 3.364, 2.67], [8.783, 9.426, 2.024], [9.406, 4.509, 4.973], [2.595, 4.471, 8.73], [2.979, 9.722, 8.238], [9.552, 7.574, 10.312], [0.77, 6.165, 3.322], [5.065, 0.77, 9.368], [6.931, 2.919, 4.173], [7.538, 4.042, 1.614], [6.393, 6.715, 6.097], [1.906, 1.337, 4.534], [5.876, 1.659, 1.445], [2.912, 1.827, 7.264]], "O": [[0.534, 6.632, 5.795], [2.919, 4.728, 3.222], [8.984, 2.221, 2.923], [5.296, 4.366, 8.014], [1.802, 5.321, 0.941], [4.468, 3.167, 10.177], [4.644, 8.515, 5.074], [2.03, 3.865, 5.819], [8.868, 5.062, 10.013]], "Si": [[4.678, 7.337, 6.222], [9.116, 9.223, 0.458], [4.321, 0.817, 1.821], [6.529, 2.943, 2.441], [5.57, 9.593, 4.215], [9.658, 0.548, 6.039], [1.202, 1.796, 7.937], [0.621, 8.202, 9.702], [5.697, 2.11, 10.241], [8.28, 3.627, 0.119], [3.218, 9.11, 2.137], [1.594, 9.511, 7.169], [8.709, 2.991, 4.337], [10.04, 6.062, 4.487], [1.452, 4.887, 2.53], [7.451, 6.235, 7.407], [4.162, 4.484, 9.283], [1.487, 0.398, 0.394], [10.173, 2.371, 1.791], [7.312, 7.295, 4.565], [5.806, 2.128, 5.249], [1.779, 1.929, 2.922], [6.682, 0.364, 6.709], [2.762, 2.417, 5.673], [3.491, 8.236, 8.93], [5.693, 6.903, 10.14], [10.292, 7.09, 7.275], [6.573, 5.441, 2.079], [9.455, 3.657, 6.623], [6.701, 3.438, 7.939], [2.949, 6.561, 0.687], [8.199, 6.557, 10.197], [7.966, 9.067, 7.916], [5.995, 9.708, 9.309], [3.407, 0.867, 8.653], [1.295, 10.093, 4.462], [8.846, 9.099, 3.623], [3.947, 3.512, 3.151]], "Zr": [[5.507, 5.026, 4.938], [2.329, 7.408, 4.12], [0.639, 4.329, 9.472], [2.295, 5.493, 7.017]]}}, "structure_relaxed_by_dft": {"cubic_cell_side_angstrom": 10.456, "positions_angstrom": {"N": [[7.753, 9.489, 9.648], [9.967, 10.114, 4.578], [3.377, 2.187, 2.351], [3.106, 10.344, 0.917], [0.317, 5.695, 8.068], [2.232, 7.584, 9.979], [0.298, 9.722, 10.371], [7.905, 4.494, 7.242], [8.965, 7.366, 4.275], [0.819, 1.069, 1.817], [6.22, 9.408, 7.616], [4.352, 5.831, 10.332], [6.629, 6.086, 3.64], [1.858, 9.181, 3.119], [9.747, 2.845, 0.266], [5.335, 4.251, 2.618], [6.884, 6.643, 0.933], [0.641, 8.342, 7.974], [9.181, 2.179, 5.728], [0.59, 0.461, 7.048], [1.928, 1.448, 9.499], [4.313, 2.964, 4.846], [8.627, 7.493, 7.317], [5.768, 0.464, 5.223], [4.968, 8.43, 9.883], [0.067, 3.076, 7.85], [3.366, 7.382, 2.102], [3.759, 7.142, 7.617], [1.922, 8.978, 5.593], [4.638, 9.935, 2.82], [8.323, 10.37, 6.866], [6.355, 2.117, 6.897], [6.907, 6.545, 8.975], [3.842, 6.053, 5.312], [7.077, 2.903, 9.543], [7.116, 8.937, 4.192], [0.8, 3.358, 2.67], [8.769, 9.453, 2.019], [9.389, 4.514, 4.966], [2.59, 4.472, 8.7], [2.982, 9.707, 8.218], [9.535, 7.579, 10.317], [0.741, 6.166, 3.29], [5.065, 0.764, 9.36], [6.921, 2.912, 4.175], [7.533, 4.046, 1.609], [6.386, 6.714, 6.097], [1.917, 1.326, 4.527], [5.866, 1.669, 1.446], [2.912, 1.827, 7.256]], "O": [[0.537, 6.616, 5.786], [2.893, 4.739, 3.202], [8.954, 2.214, 2.909], [5.307, 4.37, 8.01], [1.791, 5.303, 0.922], [4.455, 3.156, 10.149], [4.633, 8.486, 5.051], [2.011, 3.849, 5.801], [8.874, 5.063, 10.019]], "Si": [[4.667, 7.313, 6.208], [9.102, 9.23, 0.451], [4.31, 0.832, 1.827], [6.529, 2.945, 2.442], [5.551, 9.584, 4.21], [9.648, 0.546, 6.031], [1.195, 1.793, 7.927], [0.624, 8.189, 9.697], [5.693, 2.107, 10.228], [8.283, 3.621, 0.124], [3.215, 9.099, 2.13], [1.596, 9.489, 7.15], [8.704, 2.986, 4.331], [10.021, 6.067, 4.475], [1.425, 4.881, 2.516], [7.439, 6.226, 7.408], [4.156, 4.48, 9.263], [1.487, 0.404, 0.393], [10.158, 2.354, 1.786], [7.302, 7.306, 4.572], [5.792, 2.122, 5.247], [1.778, 1.931, 2.922], [6.667, 0.362, 6.706], [2.759, 2.405, 5.661], [3.491, 8.223, 8.914], [5.687, 6.892, 10.141], [10.278, 7.076, 7.273], [6.581, 5.442, 2.096], [9.449, 3.654, 6.623], [6.708, 3.435, 7.937], [2.949, 6.545, 0.685], [8.19, 6.553, 10.198], [7.962, 9.055, 7.905], [5.987, 9.693, 9.303], [3.405, 0.863, 8.638], [1.29, 10.073, 4.443], [8.831, 9.104, 3.615], [3.94, 3.538, 3.153]], "Zr": [[5.536, 4.986, 4.961], [2.341, 7.367, 4.107], [0.644, 4.328, 9.472], [2.281, 5.489, 6.991]]}}, "run_times": ["melt and quench on the learned potential PET-MAD-S 1.6 (with VASP's single points, to correct its pressure), 6 runs (99 to 101 atoms): 9,169 to 11,267 s each on 4 vCPUs (AMD EPYC).", "r²SCAN+rVV10 relaxation in VASP, 6 runs (99 to 101 atoms): 222 to 567 s each on 16 vCPUs (AMD EPYC).", "r²SCAN response to a field in VASP, 4 runs (99 to 101 atoms): 725 to 1,241 s each on 16 vCPUs (AMD EPYC, Intel Xeon).", "r²SCAN+rVV10 force constants in VASP, 4 runs (99 to 101 atoms): 510 to 806 s each on 16 vCPUs (AMD EPYC).", "r²SCAN+rVV10 elastic constants in VASP, 6 runs (99 to 101 atoms): 475 to 3,313 s each on 16 vCPUs (AMD EPYC, Intel Xeon).", "HSE06 levels in VASP, 4 runs (99 to 101 atoms): 105 to 266 s each on 16 vCPUs (AMD EPYC).", "r²SCAN optical spectrum in VASP, 4 runs (99 to 101 atoms): 346 to 780 s each on 16 vCPUs (AMD EPYC, Intel Xeon)."]}